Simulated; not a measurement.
{"formula": "PrSc3(BO3)4", "space_group": "C2/c", "property": "band gap", "method": {"name": "HSE06, without phonons or spin–orbit coupling", "program": "our DFT code"}, "notes": ["HSE06's band edges were sought on its k-mesh, at points where the ground state's bands lie at or near their edges, and where its own levels pointed to a narrower gap. So a place that symmetry doesn't fix is usually taken from those bands, and is only rough.", "Real 4f levels can lie within the gap, and absorb light below it.", "Coordinates of k are in the reciprocal axes of the conventional cell.", "The remaining notes are on the crystal's structure and ground state.", "Pr is calculated as trivalent, with its 4f electrons held in the core, so their moment and levels are left out. Its PAW file is pslibrary's, regenerated with an added f projector that was set by agreement with VASP.", "Pr's filled 4f level can really lie above the anions' bands, and narrow the gap greatly. Pr₂O₃'s measured optical gap is 3.9 eV (quoted by Boust et al., arXiv:2110.00400), while in our test HSE06 gave 5.3 with Pr's 4f shell frozen."], "structure": {"cell": {"a": 7.723, "b": 9.862, "c": 12.039, "beta": 105.2}, "sites": [["Pr", "4e", 0, 0.0347, 0.25], ["Sc", "4e", 0, 0.5745, 0.25], ["Sc", "8f", 0.0479, 0.2503, 0.5251], ["B", "8f", 0.2018, 0.3042, 0.2261], ["B", "8f", 0.2456, 0.0246, 1.0001], ["O", "8f", 0.069, 0.2364, 0.1483], ["O", "8f", 0.0982, 0.0903, 0.9323], ["O", "8f", 0.1117, 0.4051, 0.9317], ["O", "8f", 0.1617, 0.2716, 0.7053], ["O", "8f", 0.2026, 0.4422, 0.2402], ["O", "8f", 0.2468, 0.1151, 0.4949]], "relaxed_in": "r²SCAN", "starting_structure": "a measured one from the Crystallography Open Database"}, "values": {"band_gap_eV": 6.45, "gap_type": "indirect", "valence_top_at": "Γ", "conduction_bottom_at": "near k = (0.7, 0.04, −0.3)", "least_direct_gap_eV": 6.55, "least_direct_gap_at": "Γ"}, "ground_state": {"method": "r²SCAN", "program": "our DFT code", "energy_above_hull_meV_per_atom": 0, "band_gap_eV": 5.04, "magnetic_order_without_4f_moments": "none"}, "notes_on_the_results": {"on_the_method": {"known_error": "In our tests on 19 crystals other than halides to which it gave over 6 eV, HSE06 missed the measured gap, mostly an edge of absorption, by 0.65 eV on average, and was usually too narrow."}}, "run_times": {"this_property": ["Our DFT code, HSE06 single point with band energies (40 atoms, 12 k-points, bands at 5 k-points): 4.5 min on 16 vCPUs (AMD EPYC)."]}}